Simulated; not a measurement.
{"material": "amorphous BGaO₃ on GaN", "family": "amorphous insulators on GaN and silicon carbide", "design": {"channel": "GaN", "host": "B", "guest": "Ga", "share": 0.5, "nitrogen": 0}, "what": "one cell of amorphous BGaO₃", "formula": "Ga25B25O75", "method": "Quenched from the melt with the learned potential PET-MAD, which also gave the vibrations, and relaxed with its cell in r²SCAN (our DFT code). The gap with vibrations is from one snapshot, so its difference from the gap at rest is noisy. A gap is at Γ. It passes over one filled level for every 20 anions, and up to as many empty ones that are spread over fewer than ten atoms. The optical permittivity is from r²SCAN in VASP.", "check_against_measurements": {"summary": "Barriers for holes were compared with 18 photoemission values from three groups, mostly of simple oxides on GaN. A change of insulator within one group's values was 0.63 eV off, against 1.03 eV for predicting no change, but among the metal oxides alone it was hardly better than predicting no change. Barriers for electrons failed the same check (1.6 eV off, no better than no change), and oxynitrides, the interface's own dipole and the other properties are unchecked.", "properties": {"barrier for holes": {"bar": "missed, with an error in a change of 0.63 eV, where 0.5 was allowed and predicting no change gives 1.03", "least_change_taken_as_resolved": "0.65 eV"}}, "failed": {"barrier for electrons": "an error in a change of 1.63 eV, against a bar of 0.50 and 1.60 for predicting no change"}}, "known_limit": "Against 12 measured cases on GaN and SiC, ten of this method's conduction edges were within about 0.8 eV, as often high as low. MgO's was about 3 eV too low, and that of an oxide of Al and Ti 1.5 eV too high. So a change in the barrier for electrons between insulators was no better than predicting none.", "caveats": ["By our own rule, a cell is partly crystallised if its cations' strongest Bragg peak is over half a perfect crystal's. Glassy ones have 0.15 to 0.4 of it, and some lie between.", "The hybrid's gaps of these glasses can miss those of real films by about 2 eV either way. Silica's is 9.9 eV against a measured 8.9 (Afanas'ev and Stesmans, 2000), and MgO's barriers on GaN are 2.3 eV for holes and 0.1 for electrons, against a measured 1.2 and 2.8 (Supardan and colleagues, 2019)."], "quench_ps": 14.7, "partly_crystallised": false, "density_g_cm3": 3.11, "optical_permittivity_zz": 2.444, "gap_ev": {"r2scan": 4.039, "hse06": 5.265, "dielectric_dependent_pbe0": 7.701, "dielectric_dependent_pbe0_with_vibrations": 7.371}, "cations": {"B": {"anions_around": 3.08, "median_bond_angstrom": 1.372}, "Ga": {"anions_around": 4.36, "median_bond_angstrom": 1.877}}, "largest_force_left_ev_angstrom": 0.048, "structure_from_learned_potential": {"lattice_angstrom": [[11.957, 0.0, 0.0], [0.0, 11.957, 0.0], [0.0, 0.0, 11.957]], "sites_fractional": [["O", 0.7836, 0.9419, 0.2698], ["O", 0.8103, 0.99, 0.6499], ["O", 0.9294, 0.3419, 0.489], ["O", 0.6173, 0.5274, 0.1647], ["B", 0.5775, 0.3579, 0.5807], ["O", 0.5, 0.3693, 0.1913], ["B", 0.0307, 0.3161, 0.5452], ["O", 0.5143, 0.0525, 0.4307], ["B", 0.5203, 0.4711, 0.145], ["O", 0.9761, 0.5361, 0.5874], ["O", 0.3475, 0.3816, 0.8932], ["O", 0.8925, 0.8354, 0.921], ["Ga", 0.4988, 0.1341, 0.5712], ["O", 0.8449, 0.0996, 0.866], ["B", 0.0564, 0.5817, 0.5199], ["O", 0.216, 0.9785, 0.7878], ["B", 0.6515, 0.151, 0.1562], ["B", 0.7347, 0.0721, 0.9005], ["B", 0.362, 0.7007, 0.9102], ["B", 0.0712, 0.5702, 0.1338], ["Ga", 0.1591, 0.0882, 0.8875], ["Ga", 0.1099, 0.0212, 0.4258], ["Ga", 0.0551, 0.4737, 0.8651], ["Ga", 0.3576, 0.657, 0.1514], ["O", 0.4016, 0.0068, 0.2737], ["B", 0.1155, 0.2647, 0.7316], ["Ga", 0.1376, 0.2841, 0.3321], ["O", 0.1604, 0.1349, 0.3282], ["B", 0.9059, 0.5275, 0.6767], ["O", 0.3954, 0.1912, 0.3589], ["O", 0.2011, 0.7378, 0.405], ["B", 0.2482, 0.1345, 0.6149], ["O", 0.8838, 0.7623, 0.4306], ["O", 0.3152, 0.1759, 0.1491], ["Ga", 0.6254, 0.6752, 0.135], ["O", 0.9894, 0.9437, 0.7034], ["Ga", 0.1442, 0.9411, 0.6623], ["B", 0.2542, 0.3268, 0.8727], ["O", 0.3101, 0.7967, 0.2499], ["O", 0.0304, 0.3043, 0.6582], ["O", 0.2014, 0.838, 0.5757], ["O", 0.6523, 0.6678, 0.504], ["Ga", 0.9236, 0.968, 0.8438], ["Ga", 0.353, 0.1494, 0.0049], ["O", 0.7217, 0.8076, 0.1268], ["O", 0.2563, 0.3678, 0.2731], ["O", 0.0551, 0.1825, 0.8118], ["O", 0.487, 0.7418, 0.1536], ["O", 0.2685, 0.0202, 0.9887], ["O", 0.6656, 0.7012, 0.3143], ["O", 0.8194, 0.5053, 0.3942], ["B", 0.7048, 0.8842, 0.2125], ["Ga", 0.7851, 0.655, 0.4053], ["O", 0.16, 0.3626, 0.806], ["O", 0.1537, 0.0693, 0.5703], ["O", 0.7933, 0.5146, 0.6395], ["O", 0.1037, 0.6717, 0.0919], ["O", 0.469, 0.1569, 0.9119], ["O", 0.1368, 0.9717, 0.1607], ["Ga", 0.4602, 0.8475, 0.2723], ["O", 0.6762, 0.3223, 0.5297], ["Ga", 0.9615, 0.4482, 0.3651], ["B", 0.2427, 0.8218, 0.3408], ["Ga", 0.9532, 0.219, 0.9229], ["O", 0.3849, 0.8088, 0.8878], ["Ga", 0.3887, 0.2832, 0.2389], ["O", 0.9344, 0.5157, 0.7829], ["O", 0.9625, 0.5385, 0.1466], ["B", 0.9174, 0.9723, 0.6159], ["O", 0.5597, 0.4662, 0.6143], ["O", 0.4961, 0.2816, 0.5952], ["O", 0.9418, 0.1818, 0.0694], ["O", 0.5016, 0.7751, 0.4056], ["O", 0.1406, 0.5843, 0.9144], ["O", 0.3123, 0.5567, 0.2547], ["O", 0.9692, 0.8705, 0.1508], ["Ga", 0.7445, 0.8264, 0.9688], ["O", 0.1508, 0.4878, 0.1568], ["B", 0.5955, 0.716, 0.4089], ["B", 0.837, 0.2099, 0.111], ["B", 0.5672, 0.158, 0.9649], ["Ga", 0.9488, 0.3866, 0.1188], ["O", 0.6644, 0.6912, 0.966], ["O", 0.2236, 0.9321, 0.3644], ["O", 0.7574, 0.1281, 0.1157], ["B", 0.6354, 0.6198, 0.8725], ["Ga", 0.2642, 0.8903, 0.9088], ["O", 0.01, 0.3438, 0.2641], ["B", 0.1655, 0.6722, 0.9865], ["O", 0.6262, 0.063, 0.626], ["O", 0.6568, 0.6652, 0.7701], ["B", 0.0393, 0.9382, 0.2089], ["O", 0.74, 0.9952, 0.4691], ["O", 0.238, 0.2236, 0.9255], ["O", 0.6656, 0.1612, 0.9064], ["B", 0.7178, 0.0196, 0.5813], ["Ga", 0.6448, 0.5841, 0.6442], ["O", 0.0665, 0.5456, 0.4128], ["B", 0.436, 0.0865, 0.3523], ["O", 0.599, 0.9202, 0.2426], ["O", 0.5943, 0.5157, 0.8916], ["Ga", 0.0264, 0.8552, 0.0143], ["O", 0.5647, 0.1581, 0.0808], ["O", 0.6308, 0.156, 0.2663], ["Ga", 0.8763, 0.9075, 0.3908], ["O", 0.121, 0.6612, 0.5685], ["Ga", 0.6508, 0.0321, 0.3495], ["O", 0.9611, 0.9779, 0.5117], ["O", 0.2919, 0.6786, 0.01], ["O", 0.0064, 0.9654, 0.3176], ["B", 0.24, 0.4768, 0.2284], ["O", 0.4393, 0.5212, 0.0742], ["O", 0.0416, 0.9967, 0.9385], ["Ga", 0.2507, 0.0482, 0.2301], ["B", 0.1748, 0.7465, 0.516], ["O", 0.3955, 0.6178, 0.8465], ["O", 0.8143, 0.3177, 0.1367], ["O", 0.985, 0.3701, 0.9632], ["Ga", 0.4446, 0.4947, 0.9185], ["O", 0.2157, 0.2139, 0.6904], ["O", 0.1443, 0.7903, 0.9402], ["O", 0.1229, 0.3062, 0.4819], ["O", 0.7027, 0.9648, 0.9195], ["O", 0.3503, 0.0981, 0.5913], ["Ga", 0.7927, 0.4107, 0.5207]]}, "structure_after_r2scan": {"lattice_angstrom": [[12.31, -0.317, -0.098], [-0.317, 11.718, -0.194], [-0.098, -0.194, 11.904]], "sites_fractional": [["O", 0.8015, 0.9405, 0.2951], ["O", 0.7612, 0.9746, 0.6657], ["O", 0.9304, 0.3357, 0.4903], ["O", 0.6141, 0.5239, 0.162], ["B", 0.5845, 0.3503, 0.5806], ["O", 0.4909, 0.3634, 0.1693], ["B", 0.0304, 0.313, 0.5451], ["O", 0.5047, 0.0547, 0.4286], ["B", 0.5168, 0.4702, 0.1351], ["O", 0.0005, 0.5337, 0.6069], ["O", 0.344, 0.3907, 0.8748], ["O", 0.8976, 0.8199, 0.9375], ["Ga", 0.4772, 0.1278, 0.5751], ["O", 0.8399, 0.1186, 0.8685], ["B", 0.0599, 0.5868, 0.5257], ["O", 0.1625, 0.9697, 0.7656], ["B", 0.6557, 0.1514, 0.1608], ["B", 0.7387, 0.0747, 0.9051], ["B", 0.3574, 0.7094, 0.893], ["B", 0.0888, 0.5692, 0.1389], ["Ga", 0.1429, 0.0882, 0.8794], ["Ga", 0.1504, 0.0138, 0.4266], ["Ga", 0.053, 0.478, 0.8669], ["Ga", 0.3676, 0.659, 0.1383], ["O", 0.4203, 0.0095, 0.252], ["B", 0.1087, 0.2665, 0.7355], ["Ga", 0.1419, 0.2809, 0.3338], ["O", 0.1803, 0.1332, 0.3266], ["B", 0.9164, 0.5258, 0.6794], ["O", 0.4046, 0.1944, 0.3474], ["O", 0.2086, 0.7435, 0.3975], ["B", 0.2305, 0.1379, 0.6175], ["O", 0.8994, 0.74, 0.4199], ["O", 0.3123, 0.1694, 0.1379], ["Ga", 0.6291, 0.6753, 0.1428], ["O", 0.9385, 0.9397, 0.7201], ["Ga", 0.0715, 0.9553, 0.6426], ["B", 0.2487, 0.3346, 0.8692], ["O", 0.3312, 0.7908, 0.2502], ["O", 0.0294, 0.2992, 0.6574], ["O", 0.1308, 0.8753, 0.5251], ["O", 0.6671, 0.6702, 0.503], ["Ga", 0.899, 0.965, 0.8681], ["Ga", 0.3426, 0.1521, 0.9899], ["O", 0.7282, 0.8137, 0.1392], ["O", 0.2599, 0.3661, 0.2722], ["O", 0.0468, 0.1851, 0.8133], ["O", 0.4996, 0.7467, 0.1503], ["O", 0.2581, 0.0196, 0.9557], ["O", 0.6735, 0.6935, 0.3129], ["O", 0.8213, 0.4881, 0.3905], ["B", 0.7206, 0.8913, 0.2306], ["Ga", 0.7883, 0.6394, 0.3999], ["O", 0.1536, 0.3685, 0.8082], ["O", 0.1317, 0.085, 0.5658], ["O", 0.8104, 0.5198, 0.628], ["O", 0.1302, 0.6721, 0.1037], ["O", 0.468, 0.1621, 0.9194], ["O", 0.146, 0.958, 0.1648], ["Ga", 0.4786, 0.8523, 0.2716], ["O", 0.6798, 0.3053, 0.5392], ["Ga", 0.963, 0.439, 0.3684], ["B", 0.2644, 0.8217, 0.3348], ["Ga", 0.9504, 0.2235, 0.9258], ["O", 0.3441, 0.8042, 0.8339], ["Ga", 0.3832, 0.284, 0.2303], ["O", 0.9308, 0.5107, 0.7887], ["O", 0.9816, 0.541, 0.1526], ["B", 0.8636, 0.9594, 0.6324], ["O", 0.5785, 0.4653, 0.6035], ["O", 0.4964, 0.2796, 0.595], ["O", 0.9401, 0.1922, 0.0757], ["O", 0.5224, 0.7779, 0.4042], ["O", 0.1478, 0.5867, 0.9172], ["O", 0.3233, 0.5567, 0.2423], ["O", 0.9759, 0.8625, 0.1627], ["Ga", 0.7577, 0.8143, 0.9852], ["O", 0.1577, 0.4789, 0.1543], ["B", 0.6097, 0.7162, 0.4087], ["B", 0.8381, 0.2164, 0.1177], ["B", 0.5629, 0.1481, 0.9728], ["Ga", 0.9612, 0.3846, 0.1237], ["O", 0.6688, 0.6832, 0.9742], ["O", 0.2593, 0.9372, 0.3581], ["O", 0.7573, 0.1312, 0.1164], ["B", 0.6448, 0.6119, 0.8745], ["Ga", 0.235, 0.886, 0.8705], ["O", 0.018, 0.3373, 0.267], ["B", 0.1721, 0.6797, 0.9909], ["O", 0.5847, 0.0479, 0.6419], ["O", 0.6786, 0.6599, 0.7768], ["B", 0.0535, 0.926, 0.221], ["O", 0.7203, 0.0395, 0.4929], ["O", 0.2313, 0.2328, 0.9264], ["O", 0.6537, 0.1393, 0.9089], ["B", 0.6805, 0.0239, 0.5976], ["Ga", 0.666, 0.5851, 0.6425], ["O", 0.0623, 0.547, 0.4184], ["B", 0.4432, 0.09, 0.3396], ["O", 0.6195, 0.9306, 0.2572], ["O", 0.5962, 0.5064, 0.8834], ["Ga", 0.0289, 0.8619, 0.0228], ["O", 0.5673, 0.1457, 0.0883], ["O", 0.6434, 0.169, 0.2718], ["Ga", 0.9014, 0.8891, 0.3923], ["O", 0.1189, 0.6832, 0.5632], ["Ga", 0.6489, 0.0542, 0.3665], ["O", 0.9201, 0.9623, 0.5347], ["O", 0.3, 0.697, 0.0004], ["O", 0.0328, 0.9513, 0.3345], ["B", 0.2479, 0.4736, 0.2229], ["O", 0.4424, 0.5257, 0.0658], ["O", 0.0269, 0.0048, 0.9492], ["Ga", 0.2648, 0.0444, 0.2243], ["B", 0.1535, 0.7659, 0.4936], ["O", 0.4219, 0.6325, 0.8534], ["O", 0.8223, 0.3261, 0.1484], ["O", 0.9866, 0.3751, 0.9661], ["Ga", 0.4504, 0.4976, 0.9102], ["O", 0.2079, 0.2143, 0.7012], ["O", 0.1367, 0.7918, 0.9474], ["O", 0.12, 0.31, 0.4821], ["O", 0.7425, 0.9571, 0.9184], ["O", 0.3264, 0.1012, 0.5847], ["Ga", 0.7951, 0.3967, 0.5187]]}, "run_times": ["r²SCAN and HSE06 on the channel's crystal in our DFT code (4 atoms): 11 s on 16 vCPUs (Intel Xeon).", "melt, quench and vibrations of the glass with PET-MAD, 6 runs (125 atoms): 2,624 to 2,868 s each on 4 vCPUs (AMD EPYC).", "r²SCAN relaxation of the glass in our DFT code, 6 runs (125 atoms): 252 to 735 s each on 16 vCPUs (AMD EPYC).", "levels of the glass in our DFT code, once with HSE06 and twice with dielectric-dependent PBE0, 6 runs (125 atoms): 274 to 539 s each on 16 vCPUs (AMD EPYC, Intel Xeon).", "melt and quench of the insulator on the channel with PET-MAD, 10 runs (312 atoms): 1,412 to 2,368 s each on 16 vCPUs (AMD EPYC).", "r²SCAN relaxation of the stack in our DFT code, 10 runs (402 atoms): 424 to 1,030 s each on 16 vCPUs (Intel Xeon)."]}